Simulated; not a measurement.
{"formula": "BaAuIn", "space_group": "P-6m2", "property": "Bader charges", "method": {"name": "r²SCAN, with Bader's analysis of the density", "program": "our DFT code", "known_error": "In our tests on over 100 crystals, our DFT code's and VASP's mean charges of an element differed by 0.01 e in the median, and by about 0.3 e at most, in perchlorates, where our DFT code's match a calculation with all the electrons."}, "notes": ["A Bader charge is not an oxidation state: in a salt it's usually smaller, and in an alloy it also counts how the atoms share the space.", "Our own script averages the atoms' charges, and gives any maximum of the density on a bond between two like atoms of a non-metal or metalloid to those atoms.", "Electrons between the atoms, as in an electride, count as an atom's unless the density has a maximum there.", "The values leave out spin–orbit coupling."], "caution": "The crystal's structure or ground state is in some doubt; see the notes after the results.", "values": {"mean_charges_e": {"Ba": 1.28, "Au": -1.12, "In": -0.16}, "mean_basin_volumes_Å3": {"Ba": 28.5, "Au": 34.5, "In": 30.7}}, "structure": {"cell": {"a": 4.894, "c": 4.517}, "sites": [["Ba", "1a", 0, 0, 0], ["Au", "1d", "1/3", "2/3", 0.5], ["In", "1f", "2/3", "1/3", 0.5]], "relaxed_in": "r²SCAN", "starting_structure": "a calculated one from the Alexandria database"}, "ground_state": {"method": "r²SCAN", "program": "our DFT code", "energy_above_hull_meV_per_atom": 42, "magnetic_order": "none"}, "notes_on_the_results": {"notes": ["The remaining notes are on the crystal's structure and ground state.", "Another structure of this formula, one built by analogy with a form of SrAuIn, in space group Pnma, lies 22 meV per atom below the crystal."]}, "run_times": {"this_property": ["Our DFT code, r²SCAN single point with Bader charges (3 atoms, 2,940 k-points): 23 s on 4 vCPUs (Intel Xeon)."]}}